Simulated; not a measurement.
{"formula": "Y3ScSi2C", "space_group": "Immm", "property": "plasma frequency and Fermi velocity", "method": {"name": "r²SCAN", "program": "The DFT code and BoltzTraP2 26.3.1", "known_error": "In our tests on 28 metals, its plasma frequencies missed the measured ones by 13% in the median and were mostly too high, most of all in the magnets Fe and FeSn, at 1.7 and 2.6 times the measured."}, "notes": ["BoltzTraP2 interpolated the bands from 1571 irreducible k-points. The sums over the Fermi surface are at 300 K, without spin–orbit coupling. The plasma frequency is Drude's, unscreened. All electrons are taken to have one mean free path λ, which isn't calculated. Correlations that make electrons heavier are left out."], "caution": "Some of these results are doubtful; see the notes after them.", "values": {"plasma_frequency_eV": 1.24, "rms_fermi_velocity_1e5_m_per_s": 4.35, "resistivity_times_mean_free_path_1e-16_ohm_m2": 149, "lowest_plasma_frequency_eV": 1.07, "highest_plasma_frequency_eV": 1.48, "resistivity_times_mean_free_path_along_best_axis_1e-16_ohm_m2": 117, "resistivity_times_mean_free_path_along_worst_axis_1e-16_ohm_m2": 179}, "structure": {"cell": {"a": 4.426, "b": 4.627, "c": 15.106}, "sites": [["Y", "2a", 0, 0, 0], ["Y", "4j", 0.5, 0, 0.333], ["Sc", "2c", 0.5, 0.5, 0], ["Si", "4j", 0.5, 0, 0.1358], ["C", "2d", 0.5, 0, 0.5]], "relaxed_in": "r²SCAN", "starting_structure": "a calculated one from the Alexandria database"}, "ground_state": {"method": "r²SCAN", "program": "dft", "energy_above_hull_meV_per_atom": 44, "magnetic_order": "none"}, "notes_on_the_results": {"notes": ["The plasma frequency is 1.48 eV along c, 1.14 along a and 1.07 along b, with a root mean square of 1.24. On their own k-mesh, these sums have 0.069 states per eV and atom at the Fermi level.", "The resistivity times λ is 117 × 10⁻¹⁶ Ω m² along c, 165 along a and 179 along b, with a harmonic mean of 149.", "In this method it has few carriers, whose number rests on a slight overlap of the bands, so these figures are only rough."]}, "run_times": {"this_property": ["r²SCAN single point with band energies (7 atoms, 288 k-points, bands at 93 k-points): 18 s on 4 vCPUs (Intel Xeon).", "r²SCAN single point with band energies, 6 runs (7 atoms, 288 k-points): from 4 s (bands at 249 k-points) to 22 s (bands at 320 k-points) on 16 vCPUs, summing to 67 s.", "BoltzTraP2, band interpolation and Boltzmann transport, 4 runs (7 atoms, 6 bands): from 3 s (93 irreducible k-points) to 13 s (1,571 irreducible k-points) on 4 vCPUs (AMD EPYC), summing to 23 s.", "Together these used 21 vCPU-minutes."]}}